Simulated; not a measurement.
{"formula": "Fe4Pd2Pt3", "space_group": "C2/m", "property": "relaxed structure and formation energy", "method": {"name": "r²SCAN", "program": "dft", "known_error": "On magnetic metals in our tests, it missed measured formation enthalpies by 0.08 eV per atom and volumes by 2% on average. Its competing phases and elements may have used any of our builds. Put on one zero, their energies agreed within 0.13 meV per atom in nine of ten, but about one magnetic run in fifty ended in another state."}, "notes": ["A learned potential took the relaxation's first steps, and DFT finished it. No distortion of lower symmetry was looked for, except any that an order of spins or orbitals brings, so the crystal may be unstable against one.", "The values with spin–orbit coupling rest on a further run, with no atom moved and the spins started along c. All the others leave it out.", "The hull is built from a list of measured and predicted phases of these elements, in the same method. Most of those were relaxed by a learned potential and then loosely by DFT, which in a few left the potential's cell as it was.", "In our tests the cohesive energies of 22 transition metals missed by 0.4 eV per atom on average, and a compound carries its elements' errors in proportion.", "The states at the Fermi level are averaged over about 0.1 eV.", "A label such as Fe1 counts that element's sites, in the structure's order.", "The formation energy is relative to ferromagnetic bcc Fe, fcc Pd (ferromagnetic in r²SCAN, unlike the real metal; the moments lower that metal by about 10 meV per Pd atom) and fcc Pt.", "Our list of phases has no other structure of this formula, so none was compared.", "r²SCAN puts the magnetic metals Cr, Fe and Co too low in energy beside many of their compounds, so one that has been made can seem unstable, most of all where that element is among its competing phases. In our tests, the formation energies of CoSb, Co₂P, Zr₂Co, HfCo₂, FeGe, FeSi and Cr₃Si lay about 0.1 to 0.2 eV per atom above measured ones, but those of Pt's alloys with Cr or Fe (CrPt₃, FePt, FePt₃ and Fe₃Pt) lay about as far below.", "r²SCAN can give a metal moments that are too large, or that the real one lacks, and can choose the wrong order."], "values": {"formation_energy_eV_per_atom": -0.25, "energy_above_hull_meV_per_atom": 31, "cohesive_energy_eV_per_atom": 5.13, "band_gap_eV": 0.0, "states_at_fermi_level_per_eV_per_atom": 0.65, "unenhanced_sommerfeld_coefficient_mJ_per_K2_per_mol_of_atoms": 1.54, "density_g_per_cm3": 13.41, "volume_Å3_per_atom": 14.06, "magnetic_order": "ferromagnetic", "kind_of_order_is_decided_in_this_method": true, "net_moment_μB_per_formula_unit": 14.58, "formation_energy_with_spin_orbit_eV_per_atom": -0.24, "band_gap_with_spin_orbit_eV": 0.0, "states_at_fermi_level_with_spin_orbit_per_eV_per_atom": 0.66, "dimensions_of_bonding": 3, "is_polar": false, "nearest_neighbours_Å": {"Fe–Fe": 2.57, "Fe–Pt": 2.58, "Fe–Pd": 2.59}, "neighbours": {"Fe1": "3 Fe (1 at 2.57 and 2 at 2.85 Å), 6 Pt at 2.63 to 2.76 Å and 3 Pd (2 at 2.67 and 1 at 2.81 Å) [cuboctahedron]", "Fe2": "4 Pt (1 at 2.58, 2 at 2.67 and 1 at 2.69 Å), 4 Pd (1 at 2.59, 2 at 2.70 and 1 at 2.71 Å) and 4 Fe (2 at 2.70 and 2 at 2.85 Å) [cuboctahedron]", "Pd": "7 Fe at 2.59 to 2.81 Å and 5 Pt (2 at 2.73, 2 at 2.74 and 1 at 2.80 Å) [cuboctahedron]", "Pt1": "8 Fe (4 at 2.67, 2 at 2.69 and 2 at 2.71 Å) and 4 Pd at 2.74 Å [cuboctahedron]", "Pt2": "6 Fe at 2.58 to 2.76 Å, 3 Pt (1 at 2.71 and 2 at 2.82 Å) and 3 Pd (2 at 2.73 and 1 at 2.80 Å) [cuboctahedron]"}, "shortest_distances_of_other_pairs_Å": {"Pd–Pd": 3.84}, "lowest_mixture_of_other_formulas": [{"formula": "FePt", "space_group": "P4/mmm", "share_of_atoms": 0.667, "formation_energy_eV_per_atom": -0.341, "structure_is_from": "the Materials Project"}, {"formula": "FePd2", "space_group": "I4/mmm", "share_of_atoms": 0.333, "formation_energy_eV_per_atom": -0.161, "structure_is_from": "Alexandria"}], "energy_above_that_mixture_meV_per_atom": 31}, "structure": {"cell": {"a": 8.416, "b": 3.902, "c": 7.977, "beta": 104.99}, "sites": [["Fe", "4i", 0.0078, 0, 0.3413], ["Fe", "4i", 0.3307, 0, 0.1051], ["Pd", "4i", 0.3365, 0, 0.7814], ["Pt", "2a", 0, 0, 0], ["Pt", "4i", 0.3353, 0, 0.4297]], "relaxed_in": "r²SCAN", "before_relaxation": {"source": "a calculated one from the Alexandria database", "space_group": "C2/m", "cell": {"a": 8.505, "b": 3.88, "c": 8.074, "beta": 106.36}, "sites": [["Fe", "4i", 0.0049, 0, 0.336], ["Fe", "4i", 0.3313, 0, 0.1072], ["Pd", "4i", 0.3341, 0, 0.7826], ["Pt", "2a", 0, 0, 0], ["Pt", "4i", 0.3361, 0, 0.4347]]}}, "run_times": {"relaxation_and_ground_state": ["The learned potential PET-OMat, first guess at the structure, which DFT may not use (9 atoms): 8 s on 4 vCPUs (Intel Xeon).", "r²SCAN single point, 2 runs (9 atoms): 15 s (72 k-points, spin-polarised) and 16 s (288 k-points, light settings) on 4 vCPUs (Intel Xeon).", "r²SCAN single point, 31 runs (spin-polarised): from 6 s (9 atoms, 320 k-points, light settings) to 77 s (18 atoms, 160 k-points, light settings) on 16 vCPUs, summing to 17 min.", "r²SCAN relaxation, 4 runs (spin-polarised): from 46 s (9 atoms, 300 k-points, 9 steps) to 59 s (18 atoms, 160 k-points, 6 steps) on 16 vCPUs (Intel Xeon), summing to 3.3 min.", "r²SCAN single point with band energies (9 atoms, 768 k-points, bands at 432 k-points, spin-polarised): 51 s on 16 vCPUs (Intel Xeon).", "r²SCAN single point with density of states (9 atoms, 192 k-points, 1,536-point k-mesh for the density of states, spin-polarised): 23 s on 16 vCPUs (Intel Xeon).", "r²SCAN+SOC single point with density of states (9 atoms, 192 k-points, 1,536-point k-mesh for the density of states): 1.9 min on 16 vCPUs (Intel Xeon).", "Together these used 6.2 vCPU-hours."]}}